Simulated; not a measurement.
{"material": "Ba3Ge2N2", "space_group": "P2_1/m (11)", "method": "Plane-wave PAW DFT in our DFT code, on a perfect, fully ordered crystal, which may really be disordered, or stable only at another pressure or temperature. The main method, r²SCAN, relaxed it at 0 K within its space group, and searched its primitive cell for a lower electronic or magnetic state. Its Fermi surface is in r²SCAN, PBEsol, LAK (the meta-GGA of Lebeda, Aschebrock and Kümmel), HSE06 and r²SCAN with spin–orbit coupling, all from that structure and any moments, with no further search. Spin–orbit coupling is left out unless it's named. The interpolated bands were cut into sheets at a row of energies, for a thermal mean at 295 K, and Chambers's formula was summed over the electrons' semiclassical orbits on them, without magnetic breakdown. Except in any section on phonons, the scattering isn't calculated. Every state is assumed to have either the same mean free path λ or the same relaxation time, whose size then cancels from the weak-field Hall coefficient. The Hall tensors for assumed scattering in r²SCAN, PBEsol, LAK, HSE06 and r²SCAN with spin–orbit coupling, at 295 and 0 K, and any bands' parts of them, come instead from further runs, in which our own code summed the weak-field limit of Chambers's formula over the sheets' triangles, with no orbits. Those sheets were cut at the usual accuracy.", "definitions": "The Hall tensor R is that of E = (R B) × J, and is negative for electrons. Its mean is a third of its trace. The Hall density is 1/|eR|, from that mean, and counts the carriers only for a single round pocket. ρλ is the resistivity times an equal path, and its mean is that of the mean conductivity. The Hall mobility is the size of the mean R over the mean resistivity, so in an anisotropic metal it mixes directions. It's left out where the anisotropy is extreme, or puts it above the mobility for every choice of axes. The ballistic conductance is per area of the named plane. x lies along a, y in the plane of a and b, and z at right angles to both.", "tests": "Our tests, as shares of a Hall tensor's largest component (or of 0.5e-10 m³/C, if that is more), for assumed scattering: in the main method, finer meshes and sheets moved about 4,000 metals' tensors at 0 K by a median 0.3%, about one in 100 by over 10%, and the worst by 56%. Our own sum over the triangles stands in for the orbits where the usual sheets failed, where ρλ differs over tenfold between directions, or where the tensors at 0 and 295 K lie very far apart. In PBEsol, VASP with BoltzTraP2 repeated 131 cells of up to 8 atoms within a median 2.5% for equal paths and 5% for equal times, though a tenth were over about 20% off, and the worst 73%. The finer settings moved the mean transverse magnetoresistance at 100 T nm by a median 0.3% of itself and up to 20%, where it's over 0.001%. HSE06's k-mesh is twice as coarse as the others', and neither it nor the phonons' meshes were tested.", "lab_check": "Our Hall coefficients missed their lab check, which was fixed beforehand for equal paths. In 15 nonmagnetic compounds at room temperature, two of them silicides and none an aluminide, the main method's differed from the measured ones by a median 59%, with one sign wrong, and 5 of 14 elements' signs were wrong too. For equal times the compounds' differed by 57%, with no sign wrong. With the phonons' own scattering they differed by 39%, with no sign wrong, in the 14 that gave a value. Most of the measurements are of films or were read off figures, and three doubtful ones were left out. Other studies of three of our worst misses, which we looked for only afterwards, differ from those used by up to tenfold and lie nearer to ours, so these figures may overstate our errors up to twofold.", "doubts": ["Dispersion may matter to its structure, and was left out, so any weakly bound layers or chains may lie too far apart.", "Some of these results are doubtful; see the notes after them."], "with_the_phonons'_scattering": "Its phonons weren't calculated, so its stability is unchecked too.", "Hall_coefficient_at_295_K_for_assumed_scattering_1e-10_m3_C": {"r²SCAN": {"equal_mean_free_paths": {"xx": 0.121, "xz": 0.053, "yy": -19.4, "zx": 0.052, "zz": 0.193, "mean": -6.37}, "equal_relaxation_times": {"xx": -7.12, "xz": 1.24, "yy": -25.2, "zx": -1.41, "zz": -0.35, "mean": -10.9}}, "PBEsol": {"equal_mean_free_paths": {"xx": 0.198, "xz": 0.058, "yy": -28.5, "zx": 0.056, "zz": 0.312, "mean": -9.34}, "equal_relaxation_times": {"xx": -7.53, "xz": -0.007, "yy": -36.5, "zx": -2.21, "zz": -1.21, "mean": -15.1}}, "LAK": {"equal_mean_free_paths": {"xx": 0.135, "xz": 0.068, "yy": -22.4, "zx": 0.068, "zz": 0.219, "mean": -7.33}, "equal_relaxation_times": {"xx": -6.57, "xz": 1.33, "yy": -26.8, "zx": -1.58, "zz": 0.041, "mean": -11.1}}, "HSE06": {"equal_mean_free_paths": {"xx": 0.078, "xz": 0.031, "yy": -13.5, "zx": 0.033, "zz": 0.11, "mean": -4.45}, "equal_relaxation_times": {"xx": -5.42, "xz": 2.23, "yy": -17.8, "zx": 0.265, "zz": 0.361, "mean": -7.63}}, "r²SCAN with spin–orbit coupling": {"equal_mean_free_paths": {"xx": 0.117, "xz": 0.055, "yy": -19.6, "zx": 0.054, "zz": 0.189, "mean": -6.45}, "equal_relaxation_times": {"xx": -7.07, "xz": 1.18, "yy": -26.3, "zx": -1.63, "zz": -0.381, "mean": -11.2}}}, "its_mean_for_equal_paths": {"sign": "All 5 methods with a value have it negative, though they share that assumption.", "range_across_methods_1e-10_m3_C": 4.89, "as_percent_of_their_mean_size": 72.0}, "from_that_mean": {"r²SCAN": {"sign": "as of electrons", "Hall_density_1e22_per_cm3": 0.981, "Hall_density_per_atom": 0.255}, "PBEsol": {"sign": "as of electrons", "Hall_density_1e22_per_cm3": 0.668, "Hall_density_per_atom": 0.174}, "LAK": {"sign": "as of electrons", "Hall_density_1e22_per_cm3": 0.851, "Hall_density_per_atom": 0.222}, "HSE06": {"sign": "as of electrons", "Hall_density_1e22_per_cm3": 1.4, "Hall_density_per_atom": 0.365}, "r²SCAN with spin–orbit coupling": {"sign": "as of electrons", "Hall_density_1e22_per_cm3": 0.968, "Hall_density_per_atom": 0.252}}, "by_band_in_r²SCAN_for_equal_paths": {"about": "The bands near the Fermi level, upwards in energy, but for those with next to no part. Two that a screw axis sticks together on a face of the zone count as one.", "bands": [{"percent_of_the_conductivity": 33.1, "part_of_the_mean_Hall_coefficient_1e-10_m3_C": -8.49}, {"percent_of_the_conductivity": 66.9, "part_of_the_mean_Hall_coefficient_1e-10_m3_C": 2.12}]}, "magnetoresistance": {"about": "The rise of the resistivity in a field, in % and to no finer than 0.001, for equal paths. It depends only on the field times the path. A mean is over fields and currents along x, y and z. These values have no lab check.", "transverse_mean": {"r²SCAN": {"100 T nm": 1.3, "1000 T nm": 65.0}, "PBEsol": {"100 T nm": 1.2, "1000 T nm": 65.0}, "LAK": {"100 T nm": 1.4, "1000 T nm": 65.0}, "HSE06": {"100 T nm": 1.3, "1000 T nm": 63.0}, "r²SCAN with spin–orbit coupling": {"100 T nm": 1.1, "1000 T nm": 63.0}}, "longitudinal_mean": {"r²SCAN": {"100 T nm": 1.5, "1000 T nm": 54.0}, "PBEsol": {"100 T nm": 1.2, "1000 T nm": 46.0}, "LAK": {"100 T nm": 1.6, "1000 T nm": 59.0}, "HSE06": {"100 T nm": 1.3, "1000 T nm": 50.0}, "r²SCAN with spin–orbit coupling": {"100 T nm": 1.2, "1000 T nm": 53.0}}, "in_r²SCAN_at_100_T_nm": {"field along x": {"current along x": 2.5, "current along y": 0.002, "current along z": 3.6}, "field along y": {"current along x": 0.23, "current along y": 0.0, "current along z": 0.18}, "field along z": {"current along x": 4.0, "current along y": 0.001, "current along z": 1.9}}}, "Fermi_surface": {"r²SCAN": {"rho_lambda_1e-16_ohm_m2": {"xx": 1200.0, "xz": -348.0, "yy": 19.8, "zx": -348.0, "zz": 752.0, "mean": 56.7}, "mean_speed_1e5_m_s": 4.43, "ballistic_conductance_1e15_S_m2": {"(001)": 0.0371, "(100)": 0.0354, "(010)": 0.258, "(110)": 0.235, "(101)": 0.0393, "(011)": 0.237, "(111)": 0.207}}, "PBEsol": {"rho_lambda_1e-16_ohm_m2": {"xx": 971.0, "xz": -192.0, "yy": 19.9, "zx": -192.0, "zz": 636.0, "mean": 56.6}, "mean_speed_1e5_m_s": 4.07, "ballistic_conductance_1e15_S_m2": {"(001)": 0.0392, "(100)": 0.0361, "(010)": 0.258, "(110)": 0.235, "(101)": 0.0396, "(011)": 0.237, "(111)": 0.207}}, "LAK": {"rho_lambda_1e-16_ohm_m2": {"xx": 1300.0, "xz": -423.0, "yy": 19.8, "zx": -423.0, "zz": 790.0, "mean": 56.7}, "mean_speed_1e5_m_s": 4.49, "ballistic_conductance_1e15_S_m2": {"(001)": 0.0369, "(100)": 0.0355, "(010)": 0.258, "(110)": 0.235, "(101)": 0.0399, "(011)": 0.237, "(111)": 0.207}}, "HSE06": {"rho_lambda_1e-16_ohm_m2": {"xx": 1380.0, "xz": -454.0, "yy": 19.8, "zx": -454.0, "zz": 884.0, "mean": 56.9}, "mean_speed_1e5_m_s": 5.34, "ballistic_conductance_1e15_S_m2": {"(001)": 0.0352, "(100)": 0.0337, "(010)": 0.258, "(110)": 0.235, "(101)": 0.0372, "(011)": 0.237, "(111)": 0.207}}, "r²SCAN with spin–orbit coupling": {"rho_lambda_1e-16_ohm_m2": {"xx": 1270.0, "xz": -388.0, "yy": 19.8, "zx": -388.0, "zz": 790.0, "mean": 56.8}, "mean_speed_1e5_m_s": 4.43, "ballistic_conductance_1e15_S_m2": {"(001)": 0.0363, "(100)": 0.0349, "(010)": 0.258, "(110)": 0.235, "(101)": 0.0389, "(011)": 0.237, "(111)": 0.207}}}, "at_0_K": {"Hall_coefficient_1e-10_m3_C": {"r²SCAN": {"equal_mean_free_paths": {"xx": 0.119, "xz": 0.053, "yy": -19.1, "zx": 0.05, "zz": 0.19, "mean": -6.28}, "equal_relaxation_times": {"xx": -7.33, "xz": 1.21, "yy": -25.4, "zx": -1.5, "zz": -0.51, "mean": -11.1}}, "PBEsol": {"equal_mean_free_paths": {"xx": 0.197, "xz": 0.058, "yy": -28.3, "zx": 0.055, "zz": 0.314, "mean": -9.28}, "equal_relaxation_times": {"xx": -7.77, "xz": -0.006, "yy": -36.9, "zx": -2.26, "zz": -1.35, "mean": -15.3}}, "LAK": {"equal_mean_free_paths": {"xx": 0.133, "xz": 0.068, "yy": -22.1, "zx": 0.067, "zz": 0.216, "mean": -7.24}, "equal_relaxation_times": {"xx": -6.81, "xz": 1.29, "yy": -27.1, "zx": -1.69, "zz": -0.133, "mean": -11.3}}, "HSE06": {"equal_mean_free_paths": {"xx": 0.078, "xz": 0.032, "yy": -13.7, "zx": 0.032, "zz": 0.111, "mean": -4.5}, "equal_relaxation_times": {"xx": -5.5, "xz": 2.19, "yy": -18.1, "zx": 0.22, "zz": 0.268, "mean": -7.79}}, "r²SCAN with spin–orbit coupling": {"equal_mean_free_paths": {"xx": 0.115, "xz": 0.055, "yy": -19.4, "zx": 0.053, "zz": 0.187, "mean": -6.37}, "equal_relaxation_times": {"xx": -7.3, "xz": 1.16, "yy": -26.5, "zx": -1.72, "zz": -0.527, "mean": -11.4}}}, "largest_change_of_a_component_with_finer_meshes_and_sheets_in_r²SCAN": {"equal_mean_free_paths": {"1e-10_m3_C": 0.32, "percent_of_the_largest_component": 1.7}, "equal_relaxation_times": {"1e-10_m3_C": 0.19, "percent_of_the_largest_component": 0.7}}}, "copper_calculated_likewise": {"Hall_coefficient_at_295_K_1e-10_m3_C": {"with_the_phonons'_scattering": {"r²SCAN": -0.399, "PBEsol": -0.389, "RPBE": -0.477}, "equal_mean_free_paths": {"r²SCAN": -0.357, "PBEsol": -0.358, "LAK": -0.35, "HSE06": -0.375}, "equal_relaxation_times": {"r²SCAN": -0.452, "PBEsol": -0.453, "LAK": -0.444, "HSE06": -0.472}}, "transverse_magnetoresistance_at_100_T_nm_percent": {"r²SCAN": 0.027, "PBEsol": 0.027, "LAK": 0.027, "HSE06": 0.028}}, "structure_in_r²SCAN": {"conventional_cell": {"lengths_A": [9.6769, 4.0499, 10.157], "angles_deg": [90.0, 113.62, 90.0]}, "primitive_vectors_A": [[9.6769, 0.0, 0.0], [0.0, 4.0499, 0.0], [-4.0692, 0.0, 9.3063]], "fractional_sites": [["Ba", 0.028, 0.25, 0.1734], ["Ba", 0.972, 0.75, 0.8266], ["Ba", 0.6163, 0.25, 0.8576], ["Ba", 0.3837, 0.75, 0.1424], ["Ba", 0.8134, 0.25, 0.4413], ["Ba", 0.1866, 0.75, 0.5587], ["Ge", 0.2455, 0.25, 0.8465], ["Ge", 0.7545, 0.75, 0.1535], ["Ge", 0.4226, 0.25, 0.4455], ["Ge", 0.5774, 0.75, 0.5545], ["N", 0.0702, 0.25, 0.6758], ["N", 0.9298, 0.75, 0.3242], ["N", 0.1807, 0.25, 0.9981], ["N", 0.8193, 0.75, 0.0019]]}, "notes_on_the_results": {"doubts": ["In HSE06 the program warned of a possible lower state, with a gap or unpaired spins, though true metals can get that warning too. None was searched for.", "For a field along at least one axis, the Hall coefficient's sign depends on the scattering.", "In r²SCAN its ρλ differs 70-fold between directions, so a polycrystal's Hall coefficient can lie far from this mean.", "In r²SCAN, PBEsol, LAK, HSE06 and r²SCAN with spin–orbit coupling it conducts so poorly in some direction that the Hall components with the current or the Hall voltage along it, and so their mean, may be numerically unsure."]}, "run_times": ["r²SCAN relaxation of the crystal, with a search for lower electronic states, in our DFT code (14 atoms): 272 s on 32 vCPUs (AMD EPYC).", "r²SCAN Fermi sheets at 295 K, with their orbits in a magnetic field, in our DFT code (14 atoms): 62 s on 16 vCPUs (AMD EPYC).", "r²SCAN Fermi sheets at 0 K, with their orbits in a magnetic field, in our DFT code, 2 runs (14 atoms): 65 to 285 s each on 16 vCPUs (AMD EPYC 9755, Intel Xeon).", "PBEsol Fermi sheets at 295 K, with their orbits in a magnetic field, in our DFT code (14 atoms): 143 s on 16 vCPUs (Intel Xeon).", "PBEsol Fermi sheets at 0 K, with their orbits in a magnetic field, in our DFT code (14 atoms): 60 s on 16 vCPUs (AMD EPYC 9755).", "LAK Fermi sheets at 295 K, with their orbits in a magnetic field, in our DFT code (14 atoms): 206 s on 16 vCPUs (Intel Xeon).", "LAK Fermi sheets at 0 K, with their orbits in a magnetic field, in our DFT code (14 atoms): 118 s on 16 vCPUs (Intel Xeon).", "HSE06 Fermi sheets at 295 K, with their orbits in a magnetic field, in our DFT code (14 atoms): 331 s on 16 vCPUs (AMD EPYC).", "HSE06 Fermi sheets at 0 K, with their orbits in a magnetic field, in our DFT code (14 atoms): 249 s on 16 vCPUs (AMD EPYC).", "r²SCAN with spin–orbit coupling Fermi sheets at 295 K, with their orbits in a magnetic field, in our DFT code (14 atoms): 359 s on 16 vCPUs (Intel Xeon).", "r²SCAN with spin–orbit coupling Fermi sheets at 0 K, with their orbits in a magnetic field, in our DFT code (14 atoms): 487 s on 16 vCPUs (Intel Xeon).", "r²SCAN Fermi sheets at 295 K, for the sum over their triangles, in our DFT code (14 atoms): 126 s on 16 vCPUs (AMD EPYC).", "PBEsol Fermi sheets at 295 K, for the sum over their triangles, in our DFT code (14 atoms): 272 s on 16 vCPUs (Intel Xeon).", "LAK Fermi sheets at 295 K, for the sum over their triangles, in our DFT code (14 atoms): 556 s on 16 vCPUs (Intel Xeon).", "HSE06 Fermi sheets at 295 K, for the sum over their triangles, in our DFT code (14 atoms): 1,289 s on 16 vCPUs (Intel Xeon).", "r²SCAN with spin–orbit coupling Fermi sheets at 295 K, for the sum over their triangles, in our DFT code (14 atoms): 658 s on 16 vCPUs (AMD EPYC).", "r²SCAN Fermi sheets at 0 K, for the sum over their triangles, in our DFT code (14 atoms): 194 s on 16 vCPUs (Intel Xeon)."]}